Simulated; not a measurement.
{"material": "perovskite SrTiO₃ with 2 Ga for Ti and 1 O vacancy in 4 formula units, in the lowest arrangement found, stress-free", "wanted": "its permittivity, soft modes and gap, as a capacitor's dielectric", "series": ["perovskite SrTiO₃ with n times 2 Ga for Ti and 1 O vacancy, in the lowest arrangement found, stress-free: the share changes", "perovskite SrTiO₃ with 2 M for Ti and 1 O vacancy in 4 formula units, in the lowest arrangement found, stress-free: M changes"], "method": "Plane-wave PAW DFT in VASP 6.6.1 (a patched build, r10), at 0 K and without spin, in a neutral periodic cell, Sr₄Ti₂Ga₂O₁₁. It has a cutoff of 600 eV, mostly the GW potentials, a correction for Pulay stress, and 16 k-points, moved a quarter of a step off Γ. The learned potential PET-MAD relaxed all 8 distinct arrangements of the added and missing atoms. It then searched for distortions from 178 shaken starts, and PBEsol relaxed its lowest 7 minima and went on from the lowest. The arrangements had two searches, of which the second and longer favoured symmetric ones, and replaced the first only if PBEsol put it 3 meV per formula unit lower. As the cell repeats, its added Ga atoms form endless rows of sites under 4 Å apart. Each functional relaxed the atoms and the lattice itself, and went on downhill wherever a vibration at Γ was unstable, alone or with a strain, whose stiffness was taken from the learned potential. So only distortions with this cell's period were tried. Force constants are by central differences: along all 54 directions in PBEsol, and along the soft and polar ones (14 in r²SCAN+rVV10 and 14 in the LDA) in the others, with PBEsol's between the rest. Optical permittivities and Born charges are by perturbation theory, which VASP doesn't have for meta-GGAs. So each permittivity that is labelled r²SCAN+rVV10 has that functional's structure and forces, but PBEsol's optical part and Born charges on that structure. For fields of 1 MV/cm, the atoms are relaxed at fixed strain under the field's forces on their zero-field Born charges, with the symmetry that the field leaves. Gaps are on a finer mesh through Γ. A hybrid's is for the r²SCAN+rVV10 structure, as PBEsol's gap there plus the hybrid's change from it on a coarse mesh. The dielectric-dependent hybrid is PBE0 with its share of exact exchange set to 1 over PBEsol's mean optical permittivity there. In r²SCAN+rVV10 the force on an atom of Ga has a numerical ripple as it crosses the real-space grid. That was measured by sliding the whole crystal rigidly, at one k-point, and taken off the force constants, though some of it remains in the structure and in the values in a field. ", "definitions": "Permittivities are relative and at fixed strain, for one domain with classical ions at 0 K, and have no part from moving walls, hopping defects or carriers. a, b and c are the conventional axes of the ideal perovskite structure, as this cell deforms them. Where it shears them, values along a, b and c are along the three perpendicular directions that lie nearest to them. A mean is a third of the trace. A numerical range is for every force constant being 0.1 eV/Å² stiffer or softer, and a permittivity is given as over a value where a direction that carries a dipole is too flat to resolve. The permittivity between two fields is the change in electric displacement over the change in field, each applied to the relaxed cell. An axis's soft mode is the lowest transverse vibration that gives at least a tenth of the ions' permittivity along it, or else the one that gives most. Where several give about a tenth, a slight change in the forces can change which that is. A negative frequency is an imaginary one. A polar distortion is one that allows a polarisation which the ions on their ideal sites wouldn't, and may be only a dopant's off-centring. Shifts are from the nearest ideal sites, less the anions' mean shift. Their polarisation has no part from the electrons, and includes that of the atoms that move around a dopant or vacancy, which isn't ferroelectricity. Space groups hold within 0.012 Å, and coordinations are Hoppe's effective ones. A cell's framework is the bonds of the cations on Ti's sites, up to 1.3 times each one's mean length. The cell counts as its phase while it keeps most of the ideal framework's bonds, gains few others, and keeps roughly its shape, so it may be tilted, distorted, or rebuilt around a dopant.", "known_errors": ["Against measurements, where the first method is judged by marks that were set beforehand. In these checks alone, a cell with any polar distortion counts as having a 1/ε of 0, since none of the measured crystals is ferroelectric.", "1/ε of titanates and KTaO₃ at room temperature, in r²SCAN+rVV10, PBEsol and the LDA: 5 values are off by a mean 46%, 61% and 32%, or with signs −43%, −61% and −12% (mark 20%). That misses. Scored again afterwards, with each polar cell's own permittivity: 5 values are off by a mean 36%, 42% and 32%, or with signs −33%, −41% and −12%.", "1/ε of rutile, titanates and BaZrO₃ under 50 K, in r²SCAN+rVV10, PBEsol and the LDA: 6 values are off by a mean 32%, 49% and 31%, or with signs −27%, −49% and −2.7% (mark 20%). That misses.", "1/ε between undoped oxides or their axes, in r²SCAN+rVV10, PBEsol and the LDA: 20 changes are off by 23%, 24% and 26% of their mean size (mark 50%); the sign is right in 20, 20 and 20 of 20 (mark 80%). That passes. Scored again afterwards, with each polar cell's own permittivity: 20 changes are off by 24%, 26% and 26% of their mean size; the sign is right in 20, 19 and 20 of 20.", "1/ε with doping or alloying, in rutile, perovskites and MgO, where Al in rutile has only a sign, in r²SCAN+rVV10, PBEsol and the LDA: 7 changes are off by 132%, 122% and 136% of their mean size (mark 50%); the sign is right in 8, 5 and 7 of 10 (mark 80%). That misses. Scored again afterwards, with each polar cell's own permittivity: 7 changes are off by 62%, 72% and 63% of their mean size; the sign is right in 8, 6 and 7 of 10.", "Whether a crystal, alloy or strained film is ferroelectric when cold, in r²SCAN+rVV10, PBEsol and the LDA: it's right in 17, 15 and 17 of 19 (mark 80%). That passes.", "SrTiO₃'s permittivity between ±1 MV/cm at room temperature, from a fit that is probably extrapolated, and which of two directions in rutile a field lowers more, in r²SCAN+rVV10, PBEsol and the LDA: 1 value is off by 39%, 54% and 17%, or with signs 39%, 54% and 17% (mark 30%); the sign is right in 1, 1 and 1 of 1 (mark 100%). That misses.", "Undoped oxides' soft modes at room temperature, in r²SCAN+rVV10, PBEsol and the LDA: 11 values are off by a mean 17%, 27% and 15%, or with signs −14%, −27% and −9% (mark 15%). That misses.", "Undoped oxides' lattice constants at room temperature, in r²SCAN+rVV10, PBEsol and the LDA: 12 values are off by a mean 0.2%, 0.3% and 1.2%, or with signs −0.2%, −0.3% and −1.2% (mark 0.5%). That passes.", "Undoped oxides' optical permittivity, which for the first method is PBEsol's on its structure, in r²SCAN+rVV10, PBEsol and the LDA: 7 values are off by a mean 15%, 16% and 15%, or with signs 15%, 16% and 15% (mark 10%). That misses.", "Undoped oxides' gaps, mostly optical ones, in HSE06, the dielectric-dependent hybrid, r²SCAN+rVV10, PBEsol and the LDA: 18 values are off by a mean 8%, 6%, 29%, 42% and 40%, or with signs −2.6%, 3.0%, −29%, −42% and −40% (mark 10%); 11 changes are off by 38%, 20%, 38%, 48% and 43% of their mean size (mark 50%); the sign is right in 10, 11, 10, 9 and 10 of 11 (mark 80%). That passes.", "Undoped SrTiO₃ is slightly ferroelectric here in r²SCAN+rVV10 and PBEsol, but not in the LDA, so a change that undoes this can raise its permittivity. The real crystal isn't polar even when cold, because of its ions' quantum motion, which is left out here.", "A ferroelectric cell's permittivity is that of one frozen domain. So a dopant or strain that makes it more polar can lower it here, and yet raise it at room temperature, by bringing the Curie point nearer. No such permittivity has a check against measurements.", "A finer k-mesh moved a soft mode's force constant by up to 0.1 eV/Å² in rutile, anatase and SrTiO₃, which is about 3% of a permittivity of 100, and 30% of one of 1,000. Equivalent axes can differ by as much. Four cases were repeated whole on finer meshes, which moved their gaps by under 1%.", "In the first 63 repeats in Quantum ESPRESSO, with other potentials, PBEsol's 1/ε differed by a median 3%. Soft crystals differed more: KTaO₃'s permittivity was about 330 here and 2,500 there, and BaO's 109 and 75.", "A doped cell is one arrangement, and not an average over them. So the arrangement, and the cell's shape, can decide the sign of a change, and of a trend with the share.", "The learned potential slightly favours polar forms. Of the first 135 cells that were searched again from another seed, two ended lower, by 1 and 4 meV per formula unit. "], "doubts": ["Some of these results are doubtful; see the notes after them."], "static_permittivity_along_a_b_c": {"r²SCAN+rVV10": [24.3, 41.1, 86.7], "PBEsol": [28.3, 51.9, 114], "LDA": [25.2, 36.0, 63.7]}, "mean_static_permittivity": {"r²SCAN+rVV10": 50.7, "PBEsol": 64.8, "LDA": 41.6}, "optical_permittivity_along_a_b_c": {"PBEsol on the r²SCAN+rVV10 structure": [4.6, 4.79, 5.05], "PBEsol": [4.6, 4.77, 5.04], "LDA": [4.59, 4.77, 5.04]}, "along c (the most polarisable axis in PBEsol)": {"static_permittivity's_numerical_range": {"r²SCAN+rVV10": [81.7, 92.6], "PBEsol": [105, 129], "LDA": [59.9, 70.3]}, "permittivity_between_fields_of_±1_MV_per_cm": {"r²SCAN+rVV10": 71.6, "PBEsol": 92.1, "LDA": 62.2}, "polarisation_gained_in_each_field_uC_per_cm2": {"r²SCAN+rVV10": [6.25, 6.25], "PBEsol": [8.07, 8.07], "LDA": [5.42, 5.42]}, "energy_stored_in_each_field_J_per_cm3": {"r²SCAN+rVV10": [2.96, 2.96], "PBEsol": [3.64, 3.64], "LDA": [2.67, 2.67]}}, "soft_mode_along_a_b_c_per_cm": {"r²SCAN+rVV10": [118, 79, 93], "PBEsol": [110, 70, 83], "LDA": [116, 20, 98]}, "its_share_of_the_ions'_permittivity": {"r²SCAN+rVV10": [0.31, 0.37, 0.56], "PBEsol": [0.39, 0.37, 0.61], "LDA": [0.35, 0.17, 0.28]}, "the_cell's_lowest_and_highest_optical_vibration_per_cm": {"PBEsol": [34, 879]}, "gap_eV": {"r²SCAN+rVV10": 3.3, "PBEsol": 2.95, "LDA": 2.95, "HSE06": 4.52, "dielectric-dependent hybrid": 4.88}, "dielectric-dependent_hybrid's_share_of_exact_exchange": 0.208, "space_group": {"r²SCAN+rVV10": "Amm2, whose arrangement is itself polar", "PBEsol": "Amm2, whose arrangement is itself polar", "LDA": "Amm2, whose arrangement is itself polar"}, "a_b_c_A": {"r²SCAN+rVV10": [3.936, 3.868, 3.908], "PBEsol": [3.945, 3.862, 3.905], "LDA": [3.9, 3.825, 3.865]}, "angles_deg": {"r²SCAN+rVV10": [90.0, 90.0, 90.0], "PBEsol": [90.0, 90.0, 90.0], "LDA": [90.0, 90.0, 90.0]}, "volume_per_formula_unit_A3": {"r²SCAN+rVV10": 59.51, "PBEsol": 59.5, "LDA": 57.64}, "mean_polar_shift_of_Ti_along_a_b_c_A": {"r²SCAN+rVV10": [0.064, 0.0, 0.0], "PBEsol": [0.069, 0.0, 0.0], "LDA": [0.066, 0.0, 0.0]}, "polarisation_of_the_ions'_shifts_by_formal_charges_uC_per_cm2": {"r²SCAN+rVV10": 5.4, "PBEsol": 6.2, "LDA": 6.4}, "mean_angle_at_the_anions_that_join_octahedra_deg": {"r²SCAN+rVV10": 169.9, "PBEsol": 169.3, "LDA": 169.5}, "what_explains_them_in_r²SCAN+rVV10": {"by_element": {"Sr": {"mean_bond_A": 2.684, "shortest_bond_A": 2.53, "coordination": 9.5, "largest_shift_A": 0.16, "mean_PBEsol_born_charge_along_a_b_c_e": [2.61, 2.47, 2.45]}, "Ga": {"mean_bond_A": 1.937, "shortest_bond_A": 1.836, "coordination": 4.8, "largest_shift_A": 0.2, "mean_PBEsol_born_charge_along_a_b_c_e": [3.5, 4.11, 3.31]}, "Ti": {"mean_bond_A": 1.911, "shortest_bond_A": 1.775, "coordination": 5.3, "largest_shift_A": 0.1, "mean_PBEsol_born_charge_along_a_b_c_e": [4.5, 5.22, 6.85]}, "O": {"largest_shift_A": 0.52, "mean_PBEsol_born_charge_along_a_b_c_e": [-2.4, -2.6, -2.74]}}, "framework's_bonds": {"ideal": 22, "lost": 0, "new": 0}, "cations_on_the_sites_beside_each_anion_vacancy": ["Ga Ti"], "valence_edge": {"over_the_mean_potential_at_the_oxygen_cores_eV": 122.19, "elements'_shares": {"O": 0.97}}, "conduction_edge": {"over_the_mean_potential_at_the_oxygen_cores_eV": 125.49, "elements'_shares": {"Ti": 0.85, "O": 0.12}}}, "changes": {"from": "perovskite SrTiO₃, stress-free", "1000 over the mean static permittivity": {"r²SCAN+rVV10": 18.2, "PBEsol": 12.3, "LDA": 22.5, "methods_agree_on_the_sign": "yes"}, "the permittivity between fields of ±1 MV/cm along the most polarisable axis": {"r²SCAN+rVV10": -167.4, "PBEsol": -174.9, "LDA": -132.8, "methods_agree_on_the_sign": "yes"}, "the gap, in eV": {"r²SCAN+rVV10": 0.92, "PBEsol": 0.83, "LDA": 0.97, "HSE06": 1.03, "dielectric-dependent hybrid": 1.46, "methods_agree_on_the_sign": "yes"}}, "r²SCAN+rVV10_structure": {"cell_A": [[3.936, 3.869, 0.0], [3.936, -3.868, 0.0], [0.0, 0.0, -7.816]], "fractional_positions": {"Sr": "0.0050 0.0085 0.5179; 0.0050 0.0085 0.9821; 0.5085 0.5050 0.5179; 0.5085 0.5050 0.9821", "Ga": "0.0116 0.5116 0.7500; 0.9724 0.4724 0.2500", "Ti": "0.5017 0.0017 0.7500; 0.5104 0.0104 0.2500", "O": "0.0451 0.5451 0.4732; 0.0451 0.5451 0.0268; 0.2552 0.2593 0.7500; 0.4975 0.9975 0.5009; 0.2067 0.1646 0.2500; 0.4975 0.9975 0.9991; 0.2595 0.7595 0.7500; 0.7605 0.2605 0.7500; 0.7593 0.7552 0.7500; 0.7359 0.2359 0.2500; 0.6646 0.7067 0.2500"}}, "notes_on_the_results": {"doubts": ["In r²SCAN+rVV10 and PBEsol the cell is polar, so its permittivity may be a frozen ferroelectric's, and far from that at room temperature.", "In the LDA a vibration is so flat that the space group, and the directions of any tilts or polarisation, aren't settled."]}, "run_times": ["a search with the learned potential PET-MAD (19 atoms): 142 s on 16 vCPUs (AMD EPYC).", "a search with the learned potential PET-MAD (19 atoms): 264 s on 32 vCPUs (AMD EPYC).", "PBEsol relaxation in VASP, 9 runs (19 atoms): 198 to 1,221 s each on 16 vCPUs (AMD EPYC, Intel Xeon).", "PBEsol forces on displaced atoms in VASP, 2 runs (19 atoms): 785 to 1,074 s each on 16 vCPUs (AMD EPYC, Intel Xeon).", "r²SCAN+rVV10 relaxation in VASP (19 atoms): 1,017 s on 16 vCPUs (Intel Xeon).", "PBEsol permittivity and Born charges by perturbation theory in VASP, 2 runs (19 atoms): 433 to 523 s each on 16 vCPUs (Intel Xeon).", "r²SCAN+rVV10 forces on displaced atoms in VASP, 2 runs (19 atoms): 1,196 to 1,273 s each on 16 vCPUs (AMD EPYC, Intel Xeon).", "r²SCAN+rVV10 forces on a crystal that slides across the grid in VASP (19 atoms): 762 s on 16 vCPUs (Intel Xeon).", "r²SCAN+rVV10 relaxation under constant forces in VASP (19 atoms): 1,000 s on 16 vCPUs (AMD EPYC).", "r²SCAN+rVV10 levels on a fine mesh in VASP (19 atoms): 278 s on 16 vCPUs (Intel Xeon).", "PBEsol relaxation under constant forces in VASP (19 atoms): 259 s on 16 vCPUs (AMD EPYC).", "PBEsol levels on a fine mesh in VASP, 2 runs (19 atoms): 152 to 172 s each on 16 vCPUs (AMD EPYC).", "LDA relaxation in VASP (19 atoms): 227 s on 16 vCPUs (AMD EPYC).", "LDA forces on displaced atoms in VASP (19 atoms): 666 s on 16 vCPUs (AMD EPYC).", "LDA permittivity and Born charges by perturbation theory in VASP (19 atoms): 569 s on 16 vCPUs (Intel Xeon).", "LDA relaxation under constant forces in VASP (19 atoms): 227 s on 16 vCPUs (AMD EPYC).", "LDA levels on a fine mesh in VASP (19 atoms): 149 s on 16 vCPUs (AMD EPYC).", "HSE06 single point in VASP (19 atoms): 477 s on 32 vCPUs (AMD EPYC).", "dielectric-dependent hybrid single point in VASP (19 atoms): 363 s on 32 vCPUs (AMD EPYC)."]}